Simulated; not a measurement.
{"formula": "Pd5Au2Zn", "space_group": "I4/mmm", "property": "plasma frequency and Fermi velocity", "method": {"name": "r²SCAN", "program": "The DFT code and BoltzTraP2 26.3.1", "known_error": "In our tests on 28 metals, its plasma frequencies missed the measured ones by 13% in the median and were mostly too high, most of all in the magnets Fe and FeSn, at 1.7 and 2.6 times the measured."}, "notes": ["BoltzTraP2 interpolated the bands from 936 irreducible k-points. The sums over the Fermi surface are at 300 K, without spin–orbit coupling. The plasma frequency is Drude's, unscreened. All electrons are taken to have one mean free path λ, which isn't calculated. Correlations that make electrons heavier are left out."], "caution": "The crystal's structure or ground state is in some doubt; see the notes after the results.", "values": {"plasma_frequency_eV": 5.26, "rms_fermi_velocity_1e5_m_per_s": 4.9, "resistivity_times_mean_free_path_1e-16_ohm_m2": 10.1, "lowest_plasma_frequency_eV": 4.78, "highest_plasma_frequency_eV": 5.49, "resistivity_times_mean_free_path_along_best_axis_1e-16_ohm_m2": 9.02, "resistivity_times_mean_free_path_along_worst_axis_1e-16_ohm_m2": 13.4}, "structure": {"cell": {"a": 5.579, "c": 7.886}, "sites": [["Pd", "2a", 0, 0, 0], ["Pd", "8f", 0.25, 0.25, 0.25], ["Au", "4c", 0, 0.5, 0], ["Zn", "2b", 0, 0, 0.5]], "relaxed_in": "r²SCAN", "starting_structure": "a calculated one from the Alexandria database"}, "ground_state": {"method": "r²SCAN", "program": "dft", "energy_above_hull_meV_per_atom": 26, "magnetic_order": "none"}, "notes_on_the_results": {"notes": ["The plasma frequency is 5.49 eV in the ab plane and 4.78 along c, with a root mean square of 5.26. On their own k-mesh, these sums have 0.68 states per eV and atom at the Fermi level.", "The resistivity times λ is 9.02 × 10⁻¹⁶ Ω m² in the ab plane and 13.4 along c, with a harmonic mean of 10.1.", "The remaining notes are on the crystal's structure and ground state.", "Another structure of this formula, one from Alexandria in space group Pbam, lies 11 meV per atom below the crystal."]}, "run_times": {"this_property": ["r²SCAN single point with band energies, 2 runs (8 atoms, 7×7×7 k-mesh): 21 s (bands at 66 k-points) and 34 s (bands at 163 k-points) on 4 vCPUs (Intel Xeon).", "r²SCAN single point with band energies, 5 runs (8 atoms, 7×7×7 k-mesh): from 10 s to 20 s (both of those: bands at 320 k-points) on 16 vCPUs, summing to 69 s.", "BoltzTraP2, band interpolation and Boltzmann transport, 4 runs (8 atoms, 15 bands): from 18 s (66 irreducible k-points) to 26 s (936 irreducible k-points) on 4 vCPUs (AMD EPYC), summing to 86 s.", "Together these used 28 vCPU-minutes."]}}